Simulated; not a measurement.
{"formula": "Cs2PbNpS4", "space_group": "P2/m", "property": "magnetic ordering temperature, exchange couplings and magnons", "method": {"name": "r²SCAN+rVV10 fit to collinear orders' energies, with a classical Monte Carlo", "program": "The DFT code and UppASD 6.0.2", "known_error": "Our tests had too few crystals with such spins to give its error."}, "notes": ["The couplings are from the energies of collinear orders, with the relaxed crystal held. 16 runs were made, in cells of up to 32 atoms. The k-meshes have 12 to 27 points.", "The Curie–Weiss temperature is much rougher than an ordering temperature, and can have the wrong sign where couplings compete.", "With the same couplings, quantum spins S would have mean-field and Curie–Weiss temperatures (S + 1)/S times as large as these classical ones.", "The remaining notes are on the crystal's structure and ground state.", "A partly filled 5f shell has several states in r²SCAN, and a calculation can end in one that is up to 0.1 eV per atom above the lowest, with another gap and another ranking of the magnetic orders.", "The ground state's moments on neptunium are the spins alone, without the orbital moments that spin–orbit coupling brings. The real moments on neptunium, and their order, may be quite different, or they may vanish.", "r²SCAN puts the filled 5f levels of neptunium too high and the empty ones too low, so the real gap may be much wider than r²SCAN's.", "r²SCAN+rVV10 can choose the wrong magnetic order, or give one to a crystal that really has none."], "caution": "Some of these results are doubtful; see the notes after them.", "structure": {"cell": {"a": 7.36, "b": 4.182, "c": 8.291, "beta": 106.47}, "sites": [["Cs", "1a", 0, 0, 0], ["Cs", "1e", 0.5, 0.5, 0], ["Pb", "1f", 0, 0.5, 0.5], ["Np", "1g", 0.5, 0, 0.5], ["S", "2m", 0.2594, 0, 0.6876], ["S", "2n", 0.2923, 0.5, 0.3165]], "relaxed_in": "r²SCAN+rVV10", "starting_structure": "a calculated one from the Alexandria database"}, "values": {"neel_temperature_K": null}, "ground_state": {"method": "r²SCAN+rVV10", "program": "dft", "energy_above_hull_meV_per_atom": 0, "magnetic_order": "antiferromagnetic"}, "notes_on_the_results": {"notes": ["Because of the f moments of Np, none of the figures below is given as a value.", "They are fitted to E = −Σ J e·e over pairs of unit vectors, so a positive J favours parallel spins. There are 5 couplings, out to 8.5 Å, which take in those of longer bonds. Of the couplings, 1 is too small to tell from none, and taken as none. The fit misses the energies by 0.05 meV per spin, where those energies span 8.5 meV per spin. The spins are Np 3.0 μB, by the orders' net moments. Spin–orbit coupling is left out, and the functional describes the f moments of Np badly, so what follows may be far from the truth.", "The chief couplings in meV, each with the first atom's number of such neighbours and how their spins lie: Np–Np +3.95 (2 at 4.18 Å, parallel), −0.26 (2 at 7.36 Å, opposed), −0.10 (2 at 8.36 Å, parallel), −0.06 (4 at 8.46 Å, opposed).", "All of one atom's couplings add up to: Np +8.49 meV. In such a sum each counts as positive where it favours this order. In the model, parallel spins lie 0.78 meV per spin above this order, with the structure held.", "In the model this order is stable against every small turn, so no spiral, canting or other order lies lower.", "In a classical Monte Carlo (UppASD) it orders at 8.4 K, against 33 K in mean field. In one direction its order has next to no stiffness, since its layers or chains are hardly coupled or since couplings cancel, and a lone layer or chain of such spins never quite orders. So the Monte Carlo's figure is only an estimate: the temperature at which the order spreads across the finite sample that was simulated, or across one of its layers. Whether and where the real crystal orders would depend on its anisotropy and on quantum fluctuations, which are left out. The Curie–Weiss temperature is +27 K for these classical spins.", "Magnons, by UppASD's linear spin-wave theory without anisotropy: their band is 11 meV wide, and long waves travel at 1.0 km/s in the fastest direction. The long waves' speed in the slowest direction couldn't be settled."]}, "run_times": {"this_property": ["r²SCAN+rVV10 single point, 2 runs (16 atoms, 18 k-points, spin-polarised): 2.5 to 3.2 min each on 4 vCPUs (Intel Xeon).", "r²SCAN+rVV10 single point, 14 runs (spin-polarised): from 25 s (16 atoms, 24 k-points) to 3.1 min (32 atoms, 12 k-points) on 16 vCPUs, summing to 21 min.", "UppASD, classical Heisenberg Monte Carlo temperature scan with the model's ground state and spin waves (2 spins and 10 couplings per cell, supercells of some thousands of spins): 20 s on 16 vCPUs (Intel Xeon).", "Together these used 6.1 vCPU-hours."]}}